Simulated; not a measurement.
{"formula": "BaZn3ScGaO7", "space_group": "P6_3mc", "property": "electronic permittivity and Born charges", "method": {"name": "HSE06 perturbation theory, with the ions held, on the structure from r²SCAN", "program": "dft", "known_error": "In our tests of HSE06 on 19 crystals without moments, the electronic permittivity was typically 2% from the measured one, and at worst 35% too low."}, "notes": ["The indices and the reflectance, at normal incidence, hold well below the gap and above the vibrations, and the polarisability is by Clausius and Mossotti's relation. A single permittivity is a mean over directions, and the single index and the reflectance follow from the mean electronic permittivity. The principal indices are listed lowest first, and the birefringence is their spread.", "Tensors have x along a and y in the plane of a and b, and a Born tensor is that of the atom at its site's listed position, with a row for each direction of the field. An element's sites are numbered in the structure's order.", "The structure's stability wasn't tested in HSE06.", "The remaining notes are on the crystal's structure and ground state.", "The gap in r²SCAN is typically 20 to 30% too narrow, by our tests."], "values": {"electronic_permittivity": 3.66, "refractive_index": 1.91, "principal_refractive_indices": [1.912, 1.913, 1.913], "birefringence": 0.001, "reflectance_below_the_gap": 0.098, "electronic_polarisability_Å3_per_formula_unit": 18.8, "electronic_permittivity_tensor": [[3.66, 0, 0], [0, 3.66, 0], [0, 0, 3.66]], "born_charges_e": [{"site": "Ba", "mean": 2.75, "tensor": [[2.7, 0, 0], [0, 2.7, 0], [0, 0, 2.84]]}, {"site": "Zn", "mean": 2.01, "tensor": [[1.97, 0.09, -0.05], [0.09, 2.07, 0.03], [0.02, -0.01, 1.99]]}, {"site": "Sc", "mean": 3.92, "tensor": [[4.02, 0, 0], [0, 4.02, 0], [0, 0, 3.73]]}, {"site": "Ga", "mean": 2.74, "tensor": [[2.7, 0, 0], [0, 2.7, 0], [0, 0, 2.81]]}, {"site": "O1", "mean": -2.1, "tensor": [[-2.0, 0, 0], [0, -2.0, 0], [0, 0, -2.3]]}, {"site": "O2", "mean": -2.2, "tensor": [[-2.36, 0.35, -0.11], [0.35, -1.95, 0.06], [-0.13, 0.07, -2.29]]}, {"site": "O3", "mean": -2.25, "tensor": [[-2.47, 0.23, -0.44], [0.23, -2.2, 0.25], [-0.37, 0.21, -2.06]]}]}, "structure": {"cell": {"a": 6.202, "c": 10.073}, "sites": [["Ba", "2b", "1/3", "2/3", 0], ["Zn", "6c", 0.1728, 0.8272, 0.3207], ["Sc", "2b", "1/3", "2/3", 0.6404], ["Ga", "2a", 0, 0, 0.0717], ["O", "2a", 0, 0, 0.2556], ["O", "6c", 0.1643, 0.8357, 0.5156], ["O", "6c", 0.4916, 0.5084, 0.757]], "relaxed_in": "r²SCAN", "starting_structure": "a calculated one from the Materials Project"}, "ground_state": {"method": "r²SCAN", "program": "dft", "energy_above_hull_meV_per_atom": 0, "magnetic_order": "none"}, "run_times": {"this_property": ["HSE06 single point (26 atoms, 18 k-points): 38 s on 16 vCPUs (AMD EPYC).", "HSE06 DFPT permittivity and Born charges with their ground state (26 atoms, 18 k-points): 3.4 min on 32 vCPUs (AMD EPYC).", "Together these used 2.0 vCPU-hours."]}}